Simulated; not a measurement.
{"formula": "Sc4Ni2Zn", "space_group": "R-3m", "property": "relaxed structure and formation energy", "method": {"name": "r²SCAN", "program": "dft", "known_error": "On alloys and other crystals with few anions or none in our tests, it missed measured formation enthalpies by 0.05 eV per atom and volumes by 1.5% on average. Its competing phases and elements may have used any of our builds. Put on one zero, their energies agreed within 0.13 meV per atom in nine of ten, but about one magnetic run in fifty ended in another state."}, "notes": ["A learned potential took the relaxation's first steps, and DFT finished it. No distortion of lower symmetry was looked for, except any that an order of spins or orbitals brings, so the crystal may be unstable against one.", "The hull is built from a list of measured and predicted phases of these elements, in the same method. Most of those were relaxed by a learned potential and then loosely by DFT, which in a few left the potential's cell as it was.", "In our tests the cohesive energies of 22 transition metals missed by 0.4 eV per atom on average, and a compound carries its elements' errors in proportion.", "The states at the Fermi level are averaged over about 0.1 eV.", "A label such as Sc1 counts that element's sites, in the structure's order.", "The formation energy is relative to hcp Sc (ferromagnetic in r²SCAN, unlike the real metal; the moments lower that metal by about 40 meV per Sc atom), ferromagnetic fcc Ni and hcp Zn.", "Our list of phases has no other structure of this formula, so none was compared."], "structure": {"cell": {"a": 4.514, "c": 21.562}, "sites": [["Sc", "6c", 0, 0, 0.1302], ["Sc", "6c", 0, 0, 0.3822], ["Ni", "6c", 0, 0, 0.2543], ["Zn", "3a", 0, 0, 0]], "relaxed_in": "r²SCAN", "before_relaxation": {"source": "a calculated one from the Alexandria database", "space_group": "R-3m", "cell": {"a": 4.547, "c": 21.704}, "sites": [["Sc", "6c", 0, 0, 0.1301], ["Sc", "6c", 0, 0, 0.3822], ["Ni", "6c", 0, 0, 0.2538], ["Zn", "3a", 0, 0, 0]]}}, "values": {"formation_energy_eV_per_atom": -0.324, "energy_above_hull_meV_per_atom": 73, "cohesive_energy_eV_per_atom": 4.17, "band_gap_eV": 0.0, "states_at_fermi_level_per_eV_per_atom": 0.63, "unenhanced_sommerfeld_coefficient_mJ_per_K2_per_mol_of_atoms": 1.5, "density_g_per_cm3": 4.75, "volume_Å3_per_atom": 18.12, "magnetic_order": "none", "dimensions_of_bonding": 3, "is_polar": false, "nearest_neighbours_Å": {"Sc–Ni": 2.68, "Sc–Zn": 2.81}, "neighbours": {"Sc1": "4 Ni (1 at 2.68 and 3 at 2.83 Å), 1 Zn at 2.81 Å and 6 Sc (3 at 3.04 and 3 at 3.14 Å)", "Sc2": "4 Ni (3 at 2.69 and 1 at 2.76 Å), 3 Zn at 2.81 Å and 6 Sc (3 at 3.14 and 3 at 3.35 Å)", "Ni": "8 Sc at 2.68 to 2.83 Å and 3 Zn at 3.11 Å", "Zn": "8 Sc at 2.81 Å and 6 Ni at 3.11 Å"}, "lowest_mixture_of_other_formulas": [{"formula": "ScNi", "space_group": "Pm-3m", "share_of_atoms": 0.381, "formation_energy_eV_per_atom": -0.466, "structure_is_from": "the Materials Project"}, {"formula": "Sc10NiZn3", "space_group": "P6_3/mmc", "share_of_atoms": 0.333, "formation_energy_eV_per_atom": -0.282, "structure_is_by_analogy": true}, {"formula": "Sc2NiZn", "space_group": "P4/mmm", "share_of_atoms": 0.286, "formation_energy_eV_per_atom": -0.438, "structure_is_from": "Alexandria"}], "energy_above_that_mixture_meV_per_atom": 73}, "notes_on_the_results": {"notes": ["No lower state came from starting with parallel or opposed spins."]}, "run_times": {"relaxation_and_ground_state": ["The learned potential PET-OMat, first guess at the structure, which DFT may not use (7 atoms): 7 s on 4 vCPUs (Intel Xeon).", "r²SCAN single point, 9 runs: from 9 s (7 atoms, 256 k-points, light settings) to 55 s (14 atoms, 128 k-points, spin-polarised, light settings) on 4 vCPUs (Intel Xeon), summing to 3.5 min.", "r²SCAN single point, 2 runs (14 atoms, 128 k-points, spin-polarised, light settings): 8 to 9 s each on 16 vCPUs (AMD EPYC).", "r²SCAN relaxation (7 atoms, 320 k-points, 5 steps): 23 s on 4 vCPUs (Intel Xeon).", "r²SCAN single point with band energies (7 atoms, 392 k-points, bands at 180 k-points): 33 s on 4 vCPUs (Intel Xeon).", "Together these used 23 vCPU-minutes."]}}